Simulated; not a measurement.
{"property": "capture of carriers at a defect's level", "host": "wurtzite AlN", "formula": "AlN", "space_group": "P6_3mc", "defect": "Sc on a site of Al next to a vacancy of Al", "symbol": "Sc_Al–v_Al", "level": "(0/-1)", "series": ["Capture at the levels of Sc_Al–v_Al in wurtzite AlN", "Capture at the (0/-1) level of Sc_Al in wurtzite AlN, alone and with a neighbouring defect", "Capture at the (0/-1) level of v_Al in wurtzite AlN, alone and with a neighbouring defect"], "method": "Every value is calculated by DFT, and not measured, in our plane-wave PAW DFT code. Each is under its method's name: the screened hybrid HSE06; DD-r²SCAN, which is r²SCAN with a share of 1/ε∞ = 0.236 of unscreened exact exchange; the middle-range hybrid HISS; or plain r²SCAN, whose gap is too narrow. The cell has 160 sites, on r²SCAN's lattice, with one mean-value k-point and smooth cutoffs centred on 480 eV (HSE06 and HISS) and 510 eV (DD-r²SCAN and r²SCAN). Each charge's start came from a search of many sites, shapes and spins in r²SCAN and HSE06, on an earlier build. HSE06 relaxed those starts. To find two states that a downhill path joins, one charge's structure is then given the other charge and relaxed. Each method relaxed both states at those spins, and followed each along the line through the minima, with closed shells kept unpolarised. Lower electronic states were searched for at both minima's structures, and not at the other points. The points take a looser SCF tolerance than the default, which moved a test's energy by under 0.2 meV. Where the carrier leaves its orbital on the defect, the difference of the two curves is extended as a straight line. Levels have Kumagai and Oba's correction (Phys. Rev. B 89, 195205), and count from that method's own band edges. The ions beyond the cell are added, as a second vibration that a point charge displaces, to the relaxation energies, Huang–Rhys factors, light, barriers and cross-sections. Cross-sections follow Alkauskas, Yan and Van de Walle (Phys. Rev. B 90, 075202), on each method's anharmonic curves. All take HSE06's electron–phonon coupling with the bands within 26 meV of the edge, uncorrected for the cell's charge, and a point charge's Sommerfeld factor at HSE06's harmonic mean mass. That analysis is by our own code. There is no spin–orbit coupling, dispersion term, vibrational entropy or narrowing of the gap by vibrations.", "lab_check": {"result": "This kind missed most of the marks that were set before it was compared with measurements. Only its levels passed. The figures are HSE06's, mostly for Si, Ge and GaN, and no gate oxide or silicon nitride was checked.", "levels": "Passed in HSE06 and DD-r²SCAN, and missed in the other two. 55 of 57 were found, and missed by 0.13 eV on average (10% of the gap), and by up to 0.67. DD-r²SCAN's missed by 0.13, HISS's by 0.18 and r²SCAN's by 0.28. Differences within a host missed by 0.14 eV, which is 90% of their mean size, though those over 0.2 eV had the right sign in 93% of pairs. The only three in oxides (Ga₂O₃ and ZnO) were all about 0.4 eV too shallow (34 to 71% of their depth). HSE06's gaps of GaN and AlN are 8% too narrow, and the other hybrids' 5 to 16% too wide. Oxides' gaps may be further off.", "relaxation_energies": "Missed. 20 were too large by 0.17 eV on average (53% of the measured mean), as an offset and not a factor, and the other hybrids' were larger still. In GaN about 0.07 eV of that comes from how the measured ones are defined. Changes within a host were good to 28%, and those over 0.1 eV had the right sign in 96% of pairs. Ten phonon energies were 37% too low, largely as they leave out the ions beyond the cell.", "light": "Missed. All 16 energies were too low, by 0.45 eV on average (17%; DD-r²SCAN's missed by 12% and HISS's by 11%) and by up to 1.3 in ZnO, though changes over 0.2 eV within a host all had the right sign. Ten widths in GaN were within 11% on average, but their order was unreliable.", "cross_sections": "Missed badly. 30 of 44 got a value. The 16 that release under three times their relaxation energy were off by a median factor of 10, and by up to 10⁵. The other 14 were off by a median factor of about 6,000, and by up to 10¹⁰ or more, nearly all too low, as were all 7 at attractive centres.", "barriers": "Missed. The cross-sections' own had a value for only 11, which missed by 0.02 eV on average, or as much as their size. Of the 16 classical barriers on the curves, 8 were under 0.1 eV, and the rest were 0.12 to 2.3 eV. So a high barrier or a small cross-section here doesn't show that the real capture is slow."}, "known_error": "A random sample, of 69 levels of 25 defects, was repeated in HSE06 in a cell about twice as large, at one k-point. In gaps over 2 eV the levels moved by 0.3% of the gap on average, the relaxation energies by 1.5% of their mean and the barriers by 5% of theirs. In narrower gaps those were 1.3%, 7% and 27%, the last mostly in a few cases. Cross-sections typically moved under twofold, but at worst by over 10⁵ (in Ge). By the later, fuller set of those repeats, about one in nine distances between the minima, and one in seven Huang–Rhys factors, moved by 10% or more. Searching 26 crossings in all coordinates changed their barriers by about 20% of their mean, and lowered 5 by over 0.1 eV. In a small cell, VASP's HSE06 repeated 172 sums of the two relaxation energies to 0.3% of their mean in the wider gaps, and to 0.5% in the narrower. In one more it ended in another electronic state, and was 55% higher. A barrier that rests on an extended curve is rough. Searching 61 defects again, with three times the random moves, found a lower state at 7 of their 183 stable charges (4%).", "definitions": "Q is the mass-weighted distance along the straight line from the higher charge's minimum (x = 0) to the lower's (x = 1). A charge's relaxation energy is its energy at the other's structure above its own minimum. Its phonon energy is from the cell's curvature along Q about that minimum, and its Huang–Rhys factor counts the phonons in its relaxation. A barrier on the curves is the least classical energy at which the two states meet, with the carrier at its band's edge. Tunnelling or a crossing off the line can make a real activation energy far lower, and a repulsive centre's field adds to it. Marcus's is (released − λ)²/4λ, for the mean relaxation energy λ, where the two are within twofold. A capture is inverted if it releases more than the final charge's relaxation energy. Light's energies are vertical ones, between the level and that band's edge. They're given where they lie in the gap and both charges keep the carrier on the defect, and don't show that it glows. A width is at half height, for a Gaussian. It takes one vibration along the line for all those in the cell, and so is narrower than they would give wherever soft and stiff ones both take part. A cross-section is for direct capture by many phonons alone, into one final structure, and is the coefficient over √(3kT/m), with the density-of-states mass. It leaves out capture through excited or hydrogen-like states, other vibrations, Auger capture and light, so a real one can be far larger. The carrier is taken to be in its band, though many oxides trap holes by themselves. A host's atom between the sites, with an empty site beside it, has sometimes just swung aside by about 1 Å, with its bonds whole. A small v is a vacancy.", "notes_with_values_in_HSE06_unless_they_name_another_method": ["Some of these results are doubtful; see the notes after them."], "band_gap_eV": {"HSE06": 5.59, "DD-r²SCAN": 6.65, "HISS": 6.62, "r²SCAN": 4.91}, "level_above_valence_band_eV": {"HSE06": 1.78, "DD-r²SCAN": 2.3, "HISS": 2.23, "r²SCAN": 1.29}, "distance_between_the_minima_u½Å": {"HSE06": 1.66, "DD-r²SCAN": 1.78, "HISS": 1.86, "r²SCAN": 1.53}, "longest_move_of_an_atom_Å": {"HSE06": 0.17, "DD-r²SCAN": 0.17, "HISS": 0.17, "r²SCAN": 0.16}, "part_of_each_relaxation_energy_from_ions_beyond_the_cell_eV": 0.2, "states": [{"charge": 0, "net_spin_μB": 3, "structure_in_HSE06": "One Sc lies on a 4-fold site of Al, with 4 N at 1.99 to 2.10 Å. A 4-fold site of Al is empty, 2.94 Å from the Sc.", "relaxation_energy_eV": {"HSE06": 0.61, "DD-r²SCAN": 0.69, "HISS": 0.77, "r²SCAN": 0.51}, "phonon_energy_meV": {"HSE06": 38, "DD-r²SCAN": 41, "HISS": 43, "r²SCAN": 35}, "Huang_Rhys_factor": {"HSE06": 13.0, "DD-r²SCAN": 14.0, "HISS": 15.0, "r²SCAN": 11.0}}, {"charge": -1, "net_spin_μB": 2, "structure_in_HSE06": "One Sc lies 0.31 Å from a 4-fold site of Al, with 5 N at 1.96 to 2.73 Å. A 4-fold site of Al is empty, 2.78 Å from the Sc.", "relaxation_energy_eV": {"HSE06": 0.72, "DD-r²SCAN": 0.84, "HISS": 0.93, "r²SCAN": 0.57}, "phonon_energy_meV": {"HSE06": 41, "DD-r²SCAN": 42, "HISS": 43, "r²SCAN": 39}, "Huang_Rhys_factor": {"HSE06": 14.0, "DD-r²SCAN": 17.0, "HISS": 19.0, "r²SCAN": 11.0}}], "electron_capture": {"reaction": "Sc_Al–v_Al(0) + e⁻ → Sc_Al–v_Al(-1)", "centre": "neutral", "energy_released_eV": {"HSE06": 3.82, "DD-r²SCAN": 4.34, "HISS": 4.39, "r²SCAN": 3.62}, "barrier_rests_on_an_extended_curve_in": "HSE06, DD-r²SCAN, HISS and r²SCAN", "barrier_on_the_curves_eV": {"HSE06": "over 2.5", "DD-r²SCAN": "over 2.5", "HISS": "over 2.5", "r²SCAN": "over 2.5"}, "Marcus's_barrier_eV": {"HSE06": "over 2.5", "DD-r²SCAN": "over 2.5", "HISS": "over 2.5", "r²SCAN": "over 2.5"}, "emitted_light_eV": {"HSE06": 3.1, "DD-r²SCAN": 3.51, "HISS": 3.46, "r²SCAN": 3.04}, "its_width_at_0_K_eV": {"HSE06": 0.46, "DD-r²SCAN": 0.5, "HISS": 0.53, "r²SCAN": 0.43}, "absorbed_light_that_frees_the_carrier_eV": {"HSE06": 4.42, "DD-r²SCAN": 5.04, "HISS": 5.16, "r²SCAN": 4.13}, "doubts_on_the_cross_section": "In HSE06 the capture releases over three times its relaxation energy, where one vibration gives far too little, and other routes usually take over.", "direct_multiphonon_cross_section_at_300_K_cm²": {"HSE06": "under 1e-24", "DD-r²SCAN": "under 1e-24", "HISS": "under 1e-24", "r²SCAN": "under 1e-24"}, "in_HSE06": {"coupling_eV_per_u½Å": 0.0066, "coupling_taken_at": "Sc_Al–v_Al(-1)", "Sommerfeld_factor_at_300_K": 1.0}}, "hole_capture": {"reaction": "Sc_Al–v_Al(-1) + h⁺ → Sc_Al–v_Al(0)", "centre": "attractive", "energy_released_eV": {"HSE06": 1.78, "DD-r²SCAN": 2.3, "HISS": 2.23, "r²SCAN": 1.29}, "barrier_rests_on_an_extended_curve_in": "HISS", "barrier_on_the_curves_eV": {"DD-r²SCAN": "not found, as the level stops moving"}, "Marcus's_barrier_eV": {"HSE06": 0.47, "DD-r²SCAN": 0.77, "HISS": 0.56, "r²SCAN": 0.25}, "emitted_light_eV": {"HSE06": 1.17, "DD-r²SCAN": 1.61, "HISS": 1.46, "r²SCAN": 0.78}, "its_width_at_0_K_eV": {"HSE06": 0.43, "DD-r²SCAN": 0.4, "r²SCAN": 0.42}, "absorbed_light_that_frees_the_carrier_eV": {"HSE06": 2.49, "DD-r²SCAN": 3.14, "HISS": 3.16, "r²SCAN": 1.86}, "doubts_on_the_cross_section": "With the coupling at Sc_Al–v_Al(-1) instead, HSE06 gives 2.3e-19 cm². An attractive centre often captures much faster through its hydrogen-like states.", "direct_multiphonon_cross_section_at_300_K_cm²": {"HSE06": 2.8e-18, "HISS": 4.1e-18, "r²SCAN": 5.6e-16}, "its_range_among_the_hybrids_in_decades": 0.2, "in_HSE06": {"coupling_eV_per_u½Å": 0.034, "coupling_taken_at": "Sc_Al–v_Al(0)", "Sommerfeld_factor_at_300_K": 16.0, "coefficient_at_300_K_cm³_per_s": 2.6e-11, "cross_section_cm²": {"150 K": 3.3e-18, "450 K": 3.9e-18}, "its_activation_energy_near_300_K_eV": 0.01}}, "agreement_between_methods": {"the_level_lies": {"in the gap's lower half": "HSE06, DD-r²SCAN, HISS and r²SCAN"}, "the_lower_barrier_on_the_curves_is": {"the hole's": "HSE06, HISS and r²SCAN"}, "the_electron's_capture_is": {"inverted": "HSE06, DD-r²SCAN, HISS and r²SCAN"}, "the_hole's_capture_is": {"inverted": "HSE06, DD-r²SCAN, HISS and r²SCAN"}, "range_of_λ_among_the_hybrids_as_percent_of_its_mean": 25}, "atoms_in_HSE06": {"orbital_that_takes_the_carrier": "By Löwdin's projections at x = 0.5 and one k-point, which can make like atoms differ, it has 49% on N6 (mostly p) and 27% on N1 (mostly p), and 2% on the half of the atoms that is furthest from the defect.", "bonds_and_near_distances_that_change_most_Å_from_0_to_-1": ["N6–Sc1 2.949 → 2.727", "N4–Sc1 2.104 → 2.206", "Al3–N6 1.912 → 1.845", "Al2–N6 1.886 → 1.823", "N6–Al1 1.885 → 1.823", "N7–N1 3.237 → 3.296", "N5–N1 3.234 → 3.293", "N5–N7 3.492 → 3.539", "Al4–N1 1.830 → 1.789"], "shortest_distances_between_a_vacancy's_neighbours_Å": ["N–N 3.23 → 3.29 (3.07 in the perfect crystal)", "N–N 3.24 → 3.30 (3.07 in the perfect crystal)", "N–N 3.37 → 3.37 (3.07 in the perfect crystal)", "N–N 3.50 → 3.48 (3.11 in the perfect crystal)", "N–N 3.51 → 3.50 (3.11 in the perfect crystal)", "N–N 3.49 → 3.54 (3.11 in the perfect crystal)"], "columns": "atom | place at x = 0, in Å from the defect's middle | move to x = 1, in Å | moments at x = 0 and 1, in μB | Bader charges likewise", "nearest_atoms": ["Sc1 | -0.77 -0.44 1.18 | 0.05 0.03 -0.15 | 0.01 0.01 | 1.94 1.95", "N1 | 0.92 0.54 0.77 | 0.05 0.03 0.06 | 0.37 0.11 | -1.94 -2.14", "N2 | -2.49 0.54 0.68 | -0.01 0.01 -0.01 | 0.00 0.00 | -2.35 -2.36", "N3 | -0.78 -2.43 0.68 | 0.00 -0.02 -0.01 | 0.00 0.00 | -2.35 -2.36", "N4 | -0.79 -0.45 3.28 | 0.00 0.00 -0.05 | 0.01 0.00 | -2.35 -2.38", "N5 | 2.51 -0.57 -1.82 | 0.02 -0.01 -0.01 | 0.66 0.70 | -1.82 -1.78", "N6 | -0.99 -0.57 -1.76 | 0.04 0.02 0.07 | 0.64 0.03 | -1.85 -2.39", "N7 | 0.77 2.46 -1.82 | 0.01 0.03 -0.01 | 0.67 0.70 | -1.82 -1.78", "Al1 | -2.43 0.50 -1.18 | 0.03 -0.05 -0.03 | 0.03 0.00 | 2.48 2.48", "Al2 | -0.79 -2.36 -1.18 | -0.03 0.05 -0.03 | 0.03 0.00 | 2.48 2.48", "Al3 | -0.79 -0.45 -3.66 | -0.01 0.00 0.13 | 0.03 0.00 | 2.48 2.48", "Al4 | 0.80 2.29 1.30 | 0.01 -0.01 0.03 | 0.02 0.01 | 2.48 2.48"]}, "curves_in_HSE06": {"columns": "x | Q in u½Å | the cell's energy in eV above its own minimum, of Sc_Al–v_Al(0) | of Sc_Al–v_Al(-1). Brackets mark a point that the curve leaves out, as one charge's electrons are changing their state there or before it, and a dash one that wasn't obtained.", "points": ["-2.22 | -3.69 | 2.602 | –", "-1.64 | -2.72 | 1.403 | –", "-1.09 | -1.81 | 0.608 | –", "-0.56 | -0.92 | 0.154 | (0.955)", "0.00 | 0.00 | 0.000 | 0.516", "0.25 | 0.41 | 0.029 | 0.303", "0.50 | 0.83 | 0.111 | 0.137", "0.75 | 1.24 | 0.240 | 0.035", "1.00 | 1.66 | 0.408 | 0.000", "1.50 | 2.50 | 0.868 | 0.145", "2.02 | 3.35 | 1.548 | 0.608", "2.54 | 4.21 | (2.495) | 1.410", "3.06 | 5.08 | (3.780) | 2.615"]}, "host_crystal": {"primitive_cell_Å": ["3.1071 0.0000 0.0000", "-1.5536 2.6908 0.0000", "0.0000 0.0000 4.9789"], "supercell_matrix": [[-4, 0, 0], [1, -2, 2], [2, 5, 0]], "nearest_image_Å": 12.4, "means_over_directions_in_r²SCAN": {"optical_permittivity": 4.24, "static_permittivity": 8.23, "mean_longitudinal_optical_phonon_meV": 113}, "masses_of_one_band_and_valley_in_HSE06": {"electron": {"density_of_states": 0.3, "harmonic_mean": 0.3}, "hole": {"density_of_states": 1.6, "harmonic_mean": 0.64}}}, "notes_on_the_results": {"notes_with_values_in_HSE06_unless_they_name_another_method": ["In the search for starts Sc_Al–v_Al(0) had another spin within 0.1 eV, so its spin is undecided.", "In DD-r²SCAN the level stops moving along the line before it reaches the valence band. An excited state, which an extended curve may follow, or other motions could still take it there, so this doesn't show that holes are captured slowly.", "In DD-r²SCAN the carrier moves to other atoms on the way to the valence band, and the curves follow it. Its first orbital might still reach the band.", "In HISS the carrier changes its orbital on the defect between the minima. The curves keep to one orbital, so barriers beyond that change are less sure."]}, "run_times": ["HSE06 relaxation and search for lower electronic states in our DFT code, 3 runs (159 atoms): 17 to 30 s each on one H100.", "HSE06 in our DFT code: both charges' relaxations, the points of both curves, and the searches for lower electronic states (159 atoms): 149 s on one H100.", "HSE06 relaxation of the perfect supercell, and band edges in the primitive cell, in our DFT code (160 atoms): 16 s on one H200.", "HSE06 electron–phonon couplings with the band edges in our DFT code (159 atoms): 105 s on one H100.", "DD-r²SCAN in our DFT code: both charges' relaxations, the points of both curves, and the searches for lower electronic states (159 atoms): 208 s on one H100.", "DD-r²SCAN relaxation of the perfect supercell, and band edges in the primitive cell, in our DFT code (160 atoms): 17 s on one H200.", "HISS in our DFT code: both charges' relaxations, the points of both curves, and the searches for lower electronic states (159 atoms): 183 s on one H100.", "HISS relaxation of the perfect supercell, and band edges in the primitive cell, in our DFT code (160 atoms): 34 s on one H200.", "r²SCAN in our DFT code: both charges' relaxations, the points of both curves, and the searches for lower electronic states (159 atoms): 698 s on 32 vCPUs (AMD EPYC 9755).", "r²SCAN relaxation of the perfect supercell, and band edges in the primitive cell, in our DFT code (160 atoms): 12 s on one H200."]}